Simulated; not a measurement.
{"formula": "RbAlF4", "space_group": "P4/mmm", "property": "large polarons", "method": {"name": "r²SCAN, by Fröhlich's model and Feynman's solution of it, from the band masses, the Born charges and the vibrations at Γ", "program": "dft", "known_error": "In our tests on six simple semiconductors and halides, the electrons' coupling lay within 20% of the value that follows from measurements in five (listed by Devreese, arXiv:cond-mat/0004497) and was half of it in CuCl (whose measured phonon we took from memory), and holes, edges of d or f bands and compounds of Pb, Bi or Po weren't tested."}, "notes": ["Masses are in electron masses, at the polar phonons' energy from each band edge, and α is the Fröhlich coupling. The model leaves out short-range forces, which can trap a carrier whatever its α.", "The remaining notes are on the crystal's structure and ground state.", "A measured crystal that otherwise matches it is reported with a distortion to a lower symmetry, which the calculated one lacks.", "The gap of a halide in r²SCAN is typically 25 to 35% too narrow, by our tests."], "caution": "Some of these results are doubtful; see the notes after them.", "structure": {"cell": {"a": 3.658, "c": 6.267}, "sites": [["Rb", "1a", 0, 0, 0], ["Al", "1d", 0.5, 0.5, 0.5], ["F", "2e", 0, 0.5, 0.5], ["F", "2h", 0.5, 0.5, 0.2186]], "relaxed_in": "r²SCAN", "starting_structure": "a calculated one from the Materials Project"}, "values": {"electron_frohlich_coupling": 4.88, "electron_polaron_binding_meV": 215, "electron_polaron_mass_m_e": 1.9, "hole_frohlich_coupling": null, "hole_polaron_binding_meV": null, "hole_polaron_mass_m_e": null, "mean_longitudinal_polar_phonon_meV": 41}, "ground_state": {"method": "r²SCAN", "program": "dft", "energy_above_hull_meV_per_atom": 0, "magnetic_order": "none"}, "notes_on_the_results": {"notes": ["ε∞ is 2.00 and ε₀ is 6.62, and 1/ε∞ − 1/ε₀, as a mean over directions, is 0.349. The longitudinal polar modes that screen most lie between 13 and 92 meV. One mean stands for them only roughly.", "Electrons, at Γ: the conductivity mass is 0.51, and α uses ⟨√m⟩² = 0.51. Summed over the polar modes, α is 4.88, and with a mean phonon of 41 meV the length √(ħ/2mω) is 13.5 Å. The polaron is bound by 215 meV, and its mass is 1.9.", "Holes, at X: the conductivity mass is 3.6, and α uses ⟨√m⟩² = 4.0. Summed over the polar modes, α is 13.55, and with a mean phonon of 41 meV the length √(ħ/2mω) is 4.8 Å. The polaron is bound by 926 meV, and its mass is 3400. With the band's anisotropy, the coupling is taken to add to the polaron's mass as α = 15.62 would in a round band. By direction and band, the masses run from about 2.5 to 12 or more, so one mass stands for them only roughly. The polaron's binding and mass are unsure, since so strongly coupled a carrier may well trap itself and hop, which a large polaron's model doesn't describe. None of these numbers for the holes counts as a value, since in r²SCAN another valley at A, or a flat stretch of the band, lies within 0.05 eV of their edge, and the model leaves that out."]}, "run_times": {"this_property": ["r²SCAN DFPT Γ-point phonons, permittivity and Born charges with their ground state (6 atoms, 100 k-points, further k-points of its own for the field's response): 24 s on 4 vCPUs (AMD EPYC).", "r²SCAN single point with band energies, 4 runs (6 atoms, 100 k-points): from 4 s (bands at 9 k-points) to 6 s (bands at 49 k-points) on 4 vCPUs (AMD EPYC), summing to 19 s.", "Together these used 2.9 vCPU-minutes."]}}